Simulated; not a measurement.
{"formula": "BiCu3O2(SeO3)2Cl", "space_group": "Pmmn", "property": "electronic permittivity and Born charges", "method": {"name": "HSE06 perturbation theory, with the ions held, on the structure from r²SCAN+rVV10, in its magnetic order", "program": "dft", "known_error": "In our tests of HSE06 on 15 magnetic insulators, beside four in which it gave no value or didn't finish, the electronic permittivity was typically 6% from the measured one, and no crystal's mean error was much over 10%, except in two compounds of Eu, whose values were 20 and 51% too high, but no tested crystal was made of layers or chains."}, "notes": ["The indices and the reflectance, at normal incidence, hold well below the gap and above the vibrations, and the polarisability is by Clausius and Mossotti's relation. A single permittivity is a mean over directions, and the single index and the reflectance follow from the mean electronic permittivity. The principal indices are listed lowest first, and the birefringence is their spread.", "Tensors have x along a and y in the plane of a and b, and a Born tensor is that of the atom at its site's listed position, with a row for each direction of the field. An element's sites are numbered in the structure's order.", "The structure's stability wasn't tested in HSE06.", "The values leave out spin–orbit coupling.", "The remaining notes are on the crystal's structure and ground state.", "Without a U, the gap in r²SCAN+rVV10 of a compound with moments on an open d shell can be several times too narrow.", "r²SCAN+rVV10 can choose the wrong magnetic order, or give one to a crystal that really has none."], "caution": "Some of these results are doubtful; see the notes after them.", "structure": {"origin_choice": 2, "cell": {"a": 6.296, "b": 9.625, "c": 7.19}, "sites": [["Bi", "2a", 0.25, 0.25, 0.2478], ["Cu", "2a", 0.25, 0.25, 0.7928], ["Cu", "4c", 0, 0, 0], ["Se", "4e", 0.25, 0.5565, 0.6053], ["Cl", "2b", 0.25, 0.75, 0.1437], ["O", "4e", 0.25, 0.1134, 0.9901], ["O", "4e", 0.25, 0.1184, 0.5863], ["O", "8g", 0.0391, 0.5823, 0.7521]], "relaxed_in": "r²SCAN+rVV10", "starting_structure": "a measured one from the Crystallography Open Database"}, "values": {"electronic_permittivity": 3.97, "refractive_index": 1.99, "principal_refractive_indices": [1.934, 2.021, 2.023], "birefringence": 0.09, "reflectance_below_the_gap": 0.11, "electronic_polarisability_Å3_per_formula_unit": 25.9, "electronic_permittivity_tensor": [[4.09, 0, 0], [0, 4.08, 0], [0, 0, 3.74]], "born_charges_e": [{"site": "Bi", "mean": 4.96, "tensor": [[4.98, 0, 0], [0, 5.35, 0], [0, 0, 4.55]]}, {"site": "Cu1", "mean": 1.95, "tensor": [[1.43, 0, 0], [0, 2.35, 0], [0, 0, 2.08]]}, {"site": "Cu2", "mean": 1.95, "tensor": [[2.08, 0.17, -0.35], [0.41, 1.96, 0.08], [0.1, 0.4, 1.8]]}, {"site": "Se", "mean": 2.85, "tensor": [[3.71, 0, 0], [0, 2.67, 1.02], [0, 0.9, 2.18]]}, {"site": "Cl", "mean": -1.42, "tensor": [[-1.62, 0, 0], [0, -1.59, 0], [0, 0, -1.05]]}, {"site": "O1", "mean": -1.92, "tensor": [[-1.8, 0, 0], [0, -2.11, -0.41], [0, -0.4, -1.86]]}, {"site": "O2", "mean": -1.81, "tensor": [[-1.0, 0, 0], [0, -2.8, -0.13], [0, 0.66, -1.63]]}, {"site": "O3", "mean": -1.91, "tensor": [[-2.69, 0.6, 1.16], [0.96, -1.39, -0.4], [0.46, 0, -1.64]]}]}, "ground_state": {"method": "r²SCAN+rVV10", "program": "dft", "energy_above_hull_meV_per_atom": 0, "magnetic_order": "ferromagnetic", "kind_of_order_is_decided_in_this_method": false}, "notes_on_the_results": {"notes": ["Light that passes straight through the layers has indices of 2.021 and 2.023, which differ by 0.003.", "Where the gap without exact exchange is narrow or closed, as it is here, HSE06's electronic permittivity can be far off. In our test on PbS, as HSE06 relaxed it, it was 24% too low.", "The remaining notes are on the crystal's structure and ground state.", "The magnetic order is undecided, since the lowest states are too close to rank with confidence.", "The gap depends on the order: in r²SCAN+rVV10 and on the same k-points, another state, with opposed spins and no net moment, has a gap that is 0.07 eV wider."]}, "run_times": {"this_property": ["HSE06 single point (30 atoms, 24 k-points, spin-polarised): 71 s on 16 vCPUs (AMD EPYC).", "HSE06 DFPT permittivity and Born charges with their ground state (30 atoms, 24 k-points, spin-polarised): 53 min on 32 vCPUs (AMD EPYC).", "Together these used 29 vCPU-hours."]}}